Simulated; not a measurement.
{"formula": "ZnMnSeS", "space_group": "R3m", "property": "effective masses", "method": {"name": "r²SCAN without spin–orbit coupling or phonons, as the bare bands' conductivity masses, averaged over each edge's carriers at 300 K", "program": "The DFT code and BoltzTraP2 26.3.1", "known_error": "We have no test on magnets, whose masses depend strongly on the functional."}, "notes": ["A carrier's mass is the harmonic mean over directions.", "The distance to the next band is the least at one k-point, among the states within 0.1 eV of the edge.", "The masses are averaged over magnetic domains.", "The moments are held in their order, which a real crystal may have lost at 300 K. Another order, even of nearly the same energy, can halve or double a heavy mass.", "The remaining notes are on the crystal's structure and ground state.", "A non-collinear magnetic order, of which none was calculated, may be lower.", "r²SCAN can choose the wrong magnetic order, or give one to a crystal that really has none."], "caution": "The crystal's structure or ground state is in some doubt; see the notes after the results.", "values": {"electron_mass_mₑ": 1.1, "electron_masses_by_direction_mₑ": {"in the ab plane": 0.95, "along c": 1.4}, "electron_density_of_states_mass_mₑ": 0.9, "effective_density_of_conduction_states_at_300_K_per_cm3": 2.1e+19, "distance_to_the_next_conduction_band_of_its_spin_eV": 0.16, "hole_mass_mₑ": 0.89, "hole_masses_by_direction_mₑ": {"in the ab plane": 0.62, "along c": 5.4}, "hole_density_of_states_mass_mₑ": 1.8, "effective_density_of_valence_states_at_300_K_per_cm3": 6e+19, "distance_to_the_next_valence_band_of_its_spin_eV": 0.14}, "structure": {"cell": {"a": 3.969, "c": 19.498}, "sites": [["Zn", "3a", 0, 0, 0], ["Mn", "3a", 0, 0, 0.4921], ["Se", "3a", 0, 0, 0.6227], ["S", "3a", 0, 0, 0.12]], "relaxed_in": "r²SCAN", "starting_structure": "a calculated one from the Alexandria database"}, "ground_state": {"method": "r²SCAN", "program": "dft", "energy_above_hull_meV_per_atom": 18, "magnetic_order": "antiferromagnetic"}, "notes_on_the_results": {"notes": ["The magnetic cell is twice as large as the crystal's primitive cell. That folds the bands, so the next band can be the same one, brought from another wavevector.", "The remaining notes are on the crystal's structure and ground state.", "In its magnetic order, a distortion strains the crystal by up to 0.4%, which is averaged out in the structure that is given.", "Without a U, the gap in r²SCAN of a compound with moments on an open d shell can be several times too narrow."]}, "run_times": {"this_property": ["r²SCAN single point with band energies, 5 runs (8 atoms, 256 k-points, spin-polarised): from 14 s (bands at 91 k-points) to 44 s (bands at 320 k-points) on 16 vCPUs (AMD EPYC), summing to 2.6 min.", "BoltzTraP2, band interpolation and Boltzmann transport (8 atoms, 12 bands, 608 irreducible k-points): 10 s on 4 vCPUs (AMD EPYC).", "Together these used 42 vCPU-minutes."]}}